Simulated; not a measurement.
{"formula": "Zn2MnNpO6", "space_group": "R-3", "property": "refractive index and optical absorption", "method": {"name": "r²SCAN+U by independent particles, moved to HSE06's gap, without excitons, local fields, phonons or spin–orbit coupling", "program": "dft", "known_error": "We have no test on magnets, and in our tests on 54 other crystals with direct gaps over 1.2 eV, it missed the refractive index measured below the gap by 3% on average."}, "notes": ["In a magnet one shift for all transitions is crude, and those within an ion's own shell, which colour many such crystals, are missing. With Np, spin–orbit coupling could lower the edge by anything from almost nothing to about 1.2 eV, and no value from this spectrum is corrected for that. If p, d or f levels of Np form a band edge, spin–orbit coupling mixes them, which can brighten a weak or forbidden transition, though not one that parity forbids. r²SCAN+U misplaces the f levels of Np, so the transitions from or to them are unreliable.", "Spin–orbit coupling, which is left out, splits a partly filled f shell, and may change the gap and this spectrum markedly.", "The onsets share the error of HSE06's gap. We have no test on such magnets, and in our tests on four magnetic dioxides of actinides HSE06 missed the measured gap by 0.3 eV on average.", "Coordinates of k are in the reciprocal axes of the conventional cell.", "The remaining notes are on the crystal's structure and ground state.", "A partly filled 5f shell has several states in r²SCAN, and a calculation can end in one that is up to 0.1 eV per atom above the lowest, with another gap and another ranking of the magnetic orders.", "The ground state's moments on neptunium are the spins alone, without the orbital moments that spin–orbit coupling brings. The real moments on neptunium, and their order, may be quite different, or they may vanish.", "r²SCAN puts the filled 5f levels of neptunium too high and the empty ones too low, so the real gap may be much wider than r²SCAN's, as it was by 1.5 to 2 eV in our tests of three dioxides.", "r²SCAN+U can choose the wrong magnetic order, or give one to a crystal that really has none."], "structure": {"cell": {"a": 5.326, "c": 14.662}, "sites": [["Zn", "6c", 0, 0, 0.2861], ["Mn", "3a", 0, 0, 0], ["Np", "3b", 0, 0, 0.5], ["O", "18f", 0.0125, 0.3141, 0.5882]], "relaxed_in": "r²SCAN+U (U = 1.7 eV on Mn)", "starting_structure": "a calculated one from the Alexandria database"}, "values": {"refractive_index_at_long_wavelengths": 2.55, "electronic_permittivity": 6.48, "refractive_index_at_589_nm": 3.08, "refractive_index_at_589_nm_by_polarisation": {"across c": 3.35, "along c": 2.51}, "birefringence_at_long_wavelengths": 0.174, "birefringence_at_589_nm": 0.843, "abbe_number": null, "onset_of_direct_absorption_at_1_per_μm_eV": 1.79, "onset_above_band_gap_eV": 0.28, "onset_of_direct_absorption_at_10_per_μm_eV": 1.87, "direct_absorption_at_589_nm_per_μm": 22, "efficiency_of_an_ideal_solar_cell_0.5_μm_thick_by_direct_absorption_percent": 22.0}, "ground_state": {"method": "r²SCAN+U", "program": "dft", "energy_above_hull_meV_per_atom": 73, "magnetic_order": "ferromagnetic"}, "notes_on_the_results": {"notes": ["Every transition is moved up by 0.76 eV, which makes the least direct gap 1.79 eV, as in HSE06. The band gap in HSE06 is 1.51 eV, and without phonons nothing is absorbed between the two.", "The transition across r²SCAN+U's least direct gap, at the zone-boundary point k = (0, 0.5, 1), is weak: its Kane energy 2|p|²/m is 0.48 eV, as a mean over polarisations (0.07 across c and 1.3 along c). No transition at that point up to 3.0 eV higher has a mean Kane energy of 1 eV. But absorption is strong just above that gap, so the transition across the least direct gap doesn't describe the edge.", "The polarisations' onsets lie close together: their spread, from where one reaches 1 per μm to where all do, is 0.03 eV.", "Up to 9 eV, the mean ε₂, smoothed by 0.1 eV, has peaks of 6.6 at 2.4 eV, 4.3 at 3.1 eV, 4.1 at 5.2 eV and 3.8 at 7.9 eV.", "Light of 589 nm lies above the direct gap, so the index there is the real part of a complex one, which we haven't tested and which can change fast with the wavelength. The mean index doesn't rise from 656 nm to 486, where it is 3.58 and 1.74, so it has no Abbe number.", "Sunlight (AM1.5G) offers 28.5 mA/cm² above the band gap of 1.51 eV, of which a film 500 nm thick on a mirror, with no reflection at its front, absorbs 19.8 by direct transitions. With only the radiative loss of a perfect absorber with that gap, a film's efficiency would be 22.0%."]}, "run_times": {"this_property": ["HSE06 single point, 2 runs (10 atoms, 4×4×4 k-mesh, spin-polarised): 59 to 77 s each on 16 vCPUs (Intel Xeon).", "PBEsol+U single point, 2 runs (10 atoms, 25 k-points, spin-polarised): 7 to 9 s each on 4 vCPUs (Intel Xeon).", "PBEsol+U search for the lowest filling of the orbitals (10 atoms, 25 k-points, spin-polarised, light settings): 2.0 min on 4 vCPUs (Intel Xeon).", "r²SCAN+U single point with independent-particle optics, 2 runs (10 atoms, 7×7×7 k-mesh, spin-polarised): 77 s (1 k-point for the optics, 31 empty bands) and 37 min (45 empty bands, k·p interpolation between the k-points) on 4 vCPUs (Intel Xeon).", "Together these used 3.3 vCPU-hours."]}}